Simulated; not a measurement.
{"material": "amorphous Ta₇₇Si₂₃", "nominal_atomic_percent": {"Si": 23.0, "Ta": 77.0}, "how_its_cells_were_made": "The learned potential PET-MAD-S 1.6 cooled 6 melts of about 100 atoms (starting temperature 3300 to 3700 K) at 36 to 40 K/ps, with its pressure corrected to DFT's, to 45% of their starting temperature, and then to 300 K in a few ps. VASP, in r²SCAN at one k-point, without spin, then relaxed each glass's atoms and volume at 0 K. So fast a quench leaves more disorder than a real glass has, and the composition may really crystallise or unmix.", "cell": "Number 4 of 6. One cell's values scatter about the glass's.", "atoms_in_the_cell": {"Si": 23, "Ta": 78}, "structure": {"method": "A learned potential's quench, relaxed in r²SCAN by VASP.", "cubic_cell_side_angstrom": 12.037, "positions_angstrom": {"Si": [[6.61, 4.7, 8.63], [3.51, 1.36, 2.75], [8.68, 0.24, 3.3], [10.52, 8.74, 3.21], [2.91, 7.31, 6.14], [7.24, 3.1, 1.63], [1.93, 4.88, 10.96], [11.2, 3.61, 4.88], [1.17, 7.54, 1.48], [5.23, 8.52, 11.46], [4.7, 6.1, 2.97], [11.37, 9.04, 9.9], [1.8, 10.95, 7.14], [9.44, 4.57, 1.78], [1.59, 0.5, 9.72], [8.69, 1.55, 10.03], [2.23, 3.51, 6.58], [8.63, 5.18, 11.58], [6.76, 6.26, 5.78], [5.92, 11.3, 7.96], [10.3, 0.02, 6.51], [10.71, 0.76, 0.05], [7.71, 8.73, 11.8]], "Ta": [[7.06, 9.35, 6.55], [0.31, 10.97, 11.57], [8.11, 6.87, 7.93], [4.36, 10.82, 10.23], [9.31, 10.68, 10.85], [2.8, 0.07, 0.21], [6.05, 10.74, 0.55], [10.96, 8.67, 0.54], [11.03, 6.54, 8.23], [9.49, 2.42, 6.69], [2.94, 9.26, 0.35], [1.98, 9.9, 9.61], [8.47, 11.68, 8.24], [4.76, 3.59, 2.99], [3.18, 8.06, 2.94], [6.82, 3.57, 5.86], [6.64, 10.44, 3.69], [2.65, 9.66, 5.07], [0.76, 2.32, 11.59], [4.1, 9.4, 7.58], [8.87, 2.92, 3.79], [10.67, 5.97, 3.49], [10.72, 11.25, 2.07], [1.87, 5.44, 3.0], [7.53, 0.55, 5.7], [6.58, 0.24, 10.4], [3.37, 6.37, 0.55], [6.72, 1.92, 8.16], [5.87, 5.07, 0.8], [2.7, 3.34, 1.11], [5.21, 1.68, 0.71], [4.44, 2.11, 5.42], [0.63, 1.26, 6.89], [9.85, 3.04, 11.82], [11.14, 1.73, 9.39], [6.89, 3.22, 10.9], [5.17, 8.22, 4.81], [8.78, 7.02, 1.46], [1.74, 2.88, 4.11], [2.04, 5.71, 8.28], [4.02, 1.83, 10.32], [3.65, 0.68, 7.8], [8.49, 9.81, 1.93], [6.69, 6.46, 10.61], [6.0, 8.1, 1.89], [4.95, 11.29, 5.54], [5.15, 6.65, 7.73], [2.19, 0.29, 4.79], [4.42, 4.79, 10.32], [9.47, 7.37, 10.42], [11.58, 4.62, 10.15], [9.06, 4.25, 9.01], [10.44, 7.82, 5.78], [4.46, 3.52, 7.9], [6.22, 1.18, 3.28], [0.88, 8.44, 7.35], [9.21, 10.31, 4.9], [0.63, 5.73, 5.77], [0.75, 7.84, 4.22], [8.12, 0.76, 0.76], [8.09, 7.82, 4.12], [7.25, 5.28, 3.38], [0.92, 7.35, 10.83], [3.59, 7.58, 9.78], [11.73, 3.87, 7.5], [6.81, 9.22, 9.39], [11.95, 10.43, 5.33], [1.05, 0.82, 2.07], [9.36, 5.19, 5.95], [1.11, 10.07, 2.51], [9.67, 9.23, 7.98], [4.0, 10.77, 2.73], [11.12, 1.03, 4.26], [4.06, 5.14, 5.34], [1.9, 2.99, 9.11], [11.59, 3.12, 2.24], [11.6, 11.13, 8.51], [0.01, 5.33, 0.73]]}}, "density": {"method": "The volume that VASP's r²SCAN gave after the learned potential's quench.", "known_error": "Against 31 measured amorphous metals it was 3% high on average, and its root-mean-square error in a change was 9%.", "g_per_cm3": 14.1}, "resistivity": {"method": "Calculated by the Kubo–Greenwood formula, in r²SCAN without spin, by our plane-wave PAW DFT code, at 500 eV on a shifted 3×3×3 mesh. The formula's delta function is broadened to a half-width of 0.1 eV at 1/e of its height. The conductivity is averaged over the axes. The structure is VASP's relaxed one, with no thermal motion, so the temperature enters only by the Fermi function. Spin–orbit coupling, localisation beyond the cell, and a real sample's impurities, voids and surfaces are left out.", "known_error": "It narrowly missed our bar on 93 measured amorphous metals with under 40% of Mn, Fe and Co. It was about 10% low on average, and the root-mean-square error of the logarithm was 26% (32% among films), against 53% for one constant. By a split made afterwards, the 71 that are based on transition metals give 21% against 28%, with 83% of clearly different pairs in the right order, where our bar is 85%. All ten that measure over 300 µΩ cm came out at 0.4 to 0.7 of that. Only one of the 93 held nitrogen, and none was a boride or phosphide of an early transition metal.", "at_300_k_microohm_cm": 184.0, "at_other_broadenings_microohm_cm": {"0.05 eV": 186.0, "0.2 eV": 182.0, "0.4 eV": 175.0}, "notes_on_the_results": {"cautions": ["Among the checked alloys that were calculated at 100 to 200 µΩ cm, one constant did as well as this method (22%), so a small difference from another such alloy may not be real."]}}, "density_of_states": {"method": "Our sums over the same levels, in r²SCAN without spin, by our plane-wave PAW DFT code, each broadened by exp(−x²/s²) with s = 0.15 eV, and counting both spins.", "known_error": "It wasn't checked against measurements. A measured Sommerfeld coefficient is larger than the bare one, by the electrons' coupling to vibrations and spins.", "at_the_fermi_level_per_ev_and_atom": 0.63}, "run_times": ["r²SCAN ground state and Kubo–Greenwood sums in our DFT code (101 atoms): 264 s on 16 vCPUs (AMD EPYC)."]}